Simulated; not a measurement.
{"step": "CH3C(CH2)OH* → CH2C(CH2)OH* + H*", "face": "Cu(111)", "about": "Part of a network of reactions for the thermal atomic layer deposition of Cu on itself. The slab was cut from the crystal at rev-vdW-DF2's lattice (a = 3.608 Å), and is 6.2 Å thick, with its lowest 50% of atoms held. In rev-vdW-DF2's tests of this slab with Cl, CO and an adatom, a finer k-mesh than the energies' moved an energy of adsorption by up to 0.02 eV (1.4%), a wider cell (where the site was the same) by 0.03 eV (2.2%), and more held layers by 0.04 eV (3.0%), where the percentages are of those energies' mean size.", "method": "Plane-wave PAW DFT in our DFT code. rev-vdW-DF2 made the structures and vibrations, from starts that learned potentials proposed, and r²SCAN+rVV10, optB88-vdW and RPBE are single points on those structures. optB88-vdW is close kin to rev-vdW-DF2, so their agreement shows little, and RPBE has no dispersion, so it binds large fragments too weakly. A star marks what is adsorbed. Each fragment is alone in its cell on a clean face, where a film that grows is crowded and rough. Energies are electronic, with no zero-point energy unless they say so. The slab is Cu64, with its lowest 32 atoms held, in a cell of 0.90 nm² by 22.5 Å, with a dipole correction. Its k-mesh is 2×2 shifted for structures and 4×4 shifted for energies, which are extrapolated from a Gaussian smearing of 0.2 eV. Each energy had a search for lower electronic states. rev-vdW-DF2's also tested for a magnet, and the other methods have spin only where it found one. Wavenumbers are with the slab held still, so by the reduced mass the stretch of a bond to one of its atoms is too low, by up to about half where that atom is much the lighter. Reactants and products are each at their lowest found, and apart, from runs that aren't among those timed here. Free molecules and solids were relaxed in rev-vdW-DF2 too, in cells and meshes of their own, and each method has one cutoff for them and the slab. Atoms count as bonded within 1.22 times the sum of their covalent radii plus 0.1 Å, and hollows of different stacking aren't told apart.", "search": "The learned potential PET-MAD began 18 scans and 40 guesses with the bonds half made, and refined the lowest, which it also tried at 24 other places. Another learned potential climbed from 32 copies of the lowest tops. DFT tried 3 of the lowest paths, and a lower one may exist. Moves between sites and conformers are taken to be faster than the step. One calculator jumped between all these structures, which is the likely cause of any warning on its trajectory's energy.", "known_errors": ["Against 15 barriers of small molecules on Ru, Rh, Ir and NiAl, derived from measurements (three are those of functionals that match molecular beams, one of them RPBE), the mean absolute error was 0.41 eV (46% of the mean size) in rev-vdW-DF2, 0.50 (55%) in r²SCAN+rVV10, 0.35 (39%) in optB88-vdW and 0.16 (18%) in RPBE. On average rev-vdW-DF2 put the 7 from the gas 0.56 eV (77%) too low, the 5 splittings on the surface 0.29 eV (31%) too low and the 3 recombinations 0.28 eV (22%) too high. In rev-vdW-DF2, 29 differences between them of over 0.2 eV (0.87 on average) were 58% off, and 86% had the right sign. So rev-vdW-DF2 missed our pass mark (0.2 eV and 25%, with differences under 50% off and 85% right in sign). RPBE met it. Trends between faces are barely tested. No measured case had a halogen, a precursor or a large ligand, or was on Mo or a silicide.", "A random 162 steps were searched again on PET-MAD alone, about three times as hard and from another seed. In rev-vdW-DF2 its top was over 0.1 eV lower (about 14% of a typical barrier) in 24, and that much higher in 11. Only 10 of the lower ones were converged saddles that lead to the products, and those were at most 0.5 eV lower.", "As a test of the program alone, VASP made r²SCAN+rVV10 single points on the same structures for 1099 steps of smaller fragments without spin. Its barriers differed from our DFT code's by a mean 0.004 eV (0.6% of their mean size), and by at most 0.03."], "outcome": "The top is a saddle that was converged on DFT's forces, with a negative curvature along its mode. DFT relaxations from its two sides gave the structures before and after it. Those could stop at 0.05 eV/Å, so either may be a shelf and no true minimum.", "top_above_the_reactants_eV": {"rev-vdW-DF2": 1.17, "r²SCAN+rVV10": 1.09, "optB88-vdW": 1.26, "RPBE": 1.44, "range": "0.35 eV, 28% of their mean size (0.17 eV without RPBE)"}, "top_above_the_free_molecule_eV": {"rev-vdW-DF2": 0.56, "r²SCAN+rVV10": 0.26, "optB88-vdW": 0.58, "RPBE": 1.65, "range": "1.39 eV, 182% of their mean size (0.32 eV without RPBE)", "signs": "agree"}, "reaction_energy_eV": {"rev-vdW-DF2": 0.43, "r²SCAN+rVV10": 0.21, "optB88-vdW": 0.5, "RPBE": 0.73, "range": "0.52 eV, 111% of their mean size (0.29 eV without RPBE)", "signs": "agree"}, "rates": {"about": "By transition-state theory, at kT/h over the highest in free energy of the top and the two sides, with no tunnelling, diffusion or count of equivalent paths. Where two fragments meet, a constant is per site, and is to be multiplied by both coverages. The adsorbate's atoms vibrate harmonically on a rigid slab, with imaginary modes and those under 50 cm⁻¹ raised to that, which understates the entropy of what is loosely bound.", "°C": [200, 300, 400], "forward": {"rev-vdW-DF2_zero_point_change_to_the_top_eV": -0.19, "rev-vdW-DF2_prefactor_over_the_top_at_300_°C_per_s": "1.2e+12", "log10_rate_constant_per_s": {"rev-vdW-DF2": [1.6, 3.5, 4.8], "r²SCAN+rVV10": [2.5, 4.2, 5.4], "optB88-vdW": [0.7, 2.7, 4.2], "RPBE": [-1.2, 1.1, 2.8], "range": [3.7, 3.1, 2.6], "range_without_RPBE": [1.8, 1.5, 1.2]}}, "backward": {"rev-vdW-DF2_zero_point_change_to_the_top_eV": -0.06, "rev-vdW-DF2_prefactor_over_the_top_at_300_°C_per_s": "1.5e+13", "log10_rate_constant_per_s": {"rev-vdW-DF2": [5.8, 7.2, 8.1], "r²SCAN+rVV10": [4.4, 6.0, 7.1], "optB88-vdW": [5.6, 7.0, 8.0], "RPBE": [6.2, 7.5, 8.4], "range": [1.8, 1.5, 1.3], "range_without_RPBE": [1.4, 1.2, 1.0]}}, "from_the_gas": {"about": "Of an ideal gas that is trapped at every collision, and then either leaves or takes this step, on 15 sites a nm².", "collisions_per_site_and_s_at_10_Pa": [11000.0, 9600.0, 8900.0], "log10_chance_per_collision": {"rev-vdW-DF2": [-8.7, -7.8, -7.1], "r²SCAN+rVV10": [-5.5, -5.2, -4.9], "optB88-vdW": [-9.0, -8.0, -7.3], "RPBE": [-20.4, -17.4, -15.3], "range": [14.9, 12.2, 10.4], "range_without_RPBE": [3.5, 2.8, 2.4]}}}, "in_rev-vdW-DF2": {"apart": {"CH3C(CH2)OH*": "C to 1 Cu", "CH2C(CH2)OH*": "C to 1 Cu (×2)", "H*": "H to 3 Cu"}, "along_the_path": {"before": {"eV_against_the_top_on_the_structures_mesh": -1.13, "parting_C5–H6_Å": 1.1, "bonded": "C to 1 Cu"}, "top": {"eV_against_the_top_on_the_structures_mesh": 0.0, "parting_C5–H6_Å": 1.69, "bonded": "C to 1 Cu; H to 1 Cu"}, "after": {"eV_against_the_top_on_the_structures_mesh": -0.52, "parting_C5–H6_Å": 2.78, "bonded": "C to 1 Cu (×2); H to 3 Cu"}}, "at_the_top": {"bonds_to_the_slab_Å": {"C1–Cu(s)": [2.14], "H6–Cu(s)": [1.66]}, "own_bonds_Å": {"C1–C4": 1.42, "C4–C5": 1.42, "C4–O9": 1.36}, "bader_charge_e": -0.18, "bader_charges_e": {"C1": -0.15, "C4": 0.52, "C5": -0.1, "O9": -1.09}, "work_function_eV": {"clean": 5.02, "with_it": 4.31}, "d_band_centre_of_the_bonded_atoms_when_clean_eV": -2.44, "largest_move_of_a_slab_atom_Å": 0.15, "wavenumbers_cm-1": "1034i 66 70 92 109 189 271 362 402 464 483 613 653 749 815 886 934 984 1005 1159 1309 1351 1368 1428 1467 3015 3040 3089 3126 3506", "structure_Å": "C1 0.00 0.00 2.26; H2 -0.14 -1.01 2.65; H3 -0.86 0.65 2.41; C4 1.26 0.59 2.51; C5 1.55 1.99 2.50; H6 2.45 2.54 1.18; H7 0.70 2.67 2.59; H8 2.45 2.28 3.04; O9 2.36 -0.19 2.71; H10 2.15 -1.12 2.52; Cu(s) 0.05 -0.29 0.15; Cu(s) 1.36 1.97 0.07"}}, "notes": ["In RPBE the reactant lies above the free molecule at this structure, so that method's rates here mean little.", "No barrier was sought between the gas and its adsorbed state."], "run_times": ["a search for a fragment's poses with the learned potential PET-MAD (74 atoms): 450 s on 16 vCPUs (AMD EPYC).", "a search for a step's saddles with the learned potential PET-MAD (74 atoms): 489 s on 16 vCPUs (AMD EPYC).", "rev-vdW-DF2 search for a saddle and its ends in our DFT code, with the learned potential PET-MAD choosing the steps, 2 runs (74 atoms): 635 to 785 s each on 16 vCPUs (AMD EPYC, Intel Xeon).", "rev-vdW-DF2 relaxation of a slab in our DFT code (64 atoms): 33 s on 16 vCPUs (AMD EPYC).", "rev-vdW-DF2 single point on a slab in our DFT code, with a search for lower electronic states, 3 runs (64 to 74 atoms): 61 to 349 s each on 16 vCPUs (AMD EPYC, Intel Xeon).", "r²SCAN+rVV10 single point on a slab in our DFT code, with a search for lower electronic states, 2 runs (64 to 74 atoms): 156 to 368 s each on 16 vCPUs (AMD EPYC).", "optB88-vdW single point on a slab in our DFT code, with a search for lower electronic states, 2 runs (64 to 74 atoms): 51 to 75 s each on 16 vCPUs (AMD EPYC).", "RPBE single point on a slab in our DFT code, with a search for lower electronic states, 2 runs (64 to 74 atoms): 42 to 56 s each on 16 vCPUs (AMD EPYC).", "searches for saddles and their ends with a learned potential, and not DFT (74 atoms): 12 s on one shared H100.", "rev-vdW-DF2 force constants of an adsorbate by finite differences in our DFT code, 2 runs (74 atoms): 556 to 1,389 s each on 16 vCPUs (Intel Xeon)."]}